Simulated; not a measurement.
{"formula": "BeMnSe2", "space_group": "I-42d", "property": "magnetic ground state among collinear orders", "method": {"name": "r²SCAN", "program": "dft", "known_error": "On insulators without a U in our tests, it told rightly whether a magnet has a net moment or is an antiferromagnet in 124 of 135, missed measured ordered moments by 0.4 μB on average, and gave an order to 9 of 22 that really have none. Its competing phases and elements may have used any of our builds. Put on one zero, their energies agreed within 0.13 meV per atom in nine of ten, but about one magnetic run in fifty ended in another state."}, "notes": ["The moments are spins alone, and a site's is that within a sphere whose radius is about 0.4 of its atom's shortest bond."], "caution": "Some of these results are doubtful; see the notes after them.", "structure": {"cell": {"a": 5.583, "c": 10.631}, "sites": [["Be", "4a", 0, 0, 0], ["Mn", "4b", 0, 0, 0.5], ["Se", "8d", 0.2082, 0.25, 0.125]], "relaxed_in": "r²SCAN", "starting_structure": "a calculated one from the Alexandria database"}, "values": {"magnetic_order": "antiferromagnetic", "kind_of_order_is_decided_in_this_method": true, "net_moment_μB_per_formula_unit": 0.0, "site_moments_μB": {"Mn": [4.24, -4.24]}, "list_of_orders": [{"order": "the ground state's order (spins opposed in all of the Mn–Mn pairs at 3.87 Å and none at 5.61 Å)", "energy_meV_per_magnetic_atom": -95}, {"order": "spins opposed in 3/4 of the Mn–Mn pairs at 3.87 Å and half at 5.61 Å", "energy_meV_per_magnetic_atom": -74}, {"order": "spins opposed in half of the Mn–Mn pairs at 3.87 Å and all at 5.61 Å", "energy_meV_per_magnetic_atom": -50}, {"order": "spins opposed in half of the Mn–Mn pairs at 3.87 Å and none at 5.61 Å", "energy_meV_per_magnetic_atom": -49}, {"order": "parallel spins", "energy_meV_per_magnetic_atom": 0}]}, "ground_state": {"method": "r²SCAN", "program": "dft", "energy_above_hull_meV_per_atom": 30}, "notes_on_the_results": {"notes": ["By their coarse meshes of k-points, the list's energies can be several meV off.", "Spins are opposed in all of the Mn–Mn pairs at 3.85 Å and in none at 5.58 Å. The spins form alternating (001) layers, 2.7 Å apart.", "This is the lowest state found from six collinear starts. The list's distances and energies, per Mn, are from rougher runs with fewer k-points, on the structure relaxed from parallel spins. With the two compared states relaxed and with the full k-points, this state lies 100 meV per Mn below parallel spins. The list leaves out further states, from −29 up.", "Without a U, the gap in r²SCAN of a compound with moments on an open d shell can be several times too narrow."]}}